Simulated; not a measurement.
{"formula": "KNaSc2Cl8", "space_group": "P2/m", "property": "band gap", "method": {"name": "HSE06, without phonons or spin–orbit coupling, but for the values that name the coupling", "program": "dft", "known_error": "In our tests on ten ionic halides to which it gave 4 to 6 eV, HSE06 was 1.1 to 2.6 eV narrower than the measured band gap."}, "structure": {"cell": {"a": 6.141, "b": 7.68, "c": 6.658, "beta": 92.22}, "sites": [["K", "1a", 0, 0, 0], ["Na", "1b", 0, 0.5, 0], ["Sc", "2l", 0.5, 0.2546, 0.5], ["Cl", "2m", 0.275, 0, 0.6258], ["Cl", "2n", 0.2681, 0.5, 0.6379], ["Cl", "4o", 0.281, 0.2667, 0.1902]], "relaxed_in": "r²SCAN+rVV10", "starting_structure": "a calculated one from the Alexandria database"}, "values": {"band_gap_eV": 4.69, "gap_type": "direct", "valence_top_at": "Γ", "conduction_bottom_at": "Γ", "least_direct_gap_eV": 4.69, "band_gap_with_spin_orbit_eV": 4.67}, "ground_state": {"method": "r²SCAN+rVV10", "program": "dft", "energy_above_hull_meV_per_atom": 61, "band_gap_eV": 3.59, "magnetic_order": "none"}, "notes_on_the_results": {"notes": ["The gap with spin–orbit coupling is HSE06's, less the 0.02 eV that the coupling takes from the gap in r²SCAN on this structure."]}, "run_times": {"this_property": ["HSE06 single point with band energies (12 atoms, 3×3×3 k-mesh, bands at 3 k-points): 38 s on 16 vCPUs (AMD EPYC).", "r²SCAN single point, 2 runs (12 atoms): 4 s (36 k-points) and 13 s (126 k-points) on 4 vCPUs (AMD EPYC).", "r²SCAN single point with band energies (12 atoms, 36 k-points, bands at 88 k-points): 7 s on 16 vCPUs (Intel Xeon).", "r²SCAN single point with band energies (12 atoms, 36 k-points, bands at 16 k-points): 7 s on 4 vCPUs (AMD EPYC).", "r²SCAN+SOC single point with band energies (12 atoms, 36 k-points, with a search for the band edges): 1.8 min on 16 vCPUs (AMD EPYC).", "Together these used 42 vCPU-minutes.", "Of these, the runs added for a study of the band edges with spin–orbit coupling used 32 vCPU-minutes."]}}